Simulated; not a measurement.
{"material": "amorphous Nb₀.₆P₀.₄O₂.₅ on GaN", "family": "amorphous insulators on GaN and silicon carbide", "design": {"channel": "GaN", "host": "Nb", "guest": "P", "share": 0.4, "nitrogen": 0}, "what": "one cell of amorphous Nb₀.₆P₀.₄O₂.₅", "formula": "Nb18O75P12", "method": "Quenched from the melt with the learned potential PET-MAD, which also gave the vibrations, and relaxed with its cell in r²SCAN (our DFT code). The gap with vibrations is from one snapshot, so its difference from the gap at rest is noisy. A gap is at Γ. It passes over one filled level for every 20 anions, and up to as many empty ones that are spread over fewer than ten atoms. Our DFT code is version 0.2.0, and VASP is version 6.6.1, in our patched build r10. PET-MAD gives forces in two ways, as the gradient of its energy and by a quicker direct prediction, which needn't agree with it. This cell was quenched with the gradient, and the glasses in the method's own check against measurements with the direct forces. The optical permittivity is from r²SCAN in VASP.", "check_against_measurements": {"summary": "Barriers for holes were compared with 18 photoemission values from three groups, mostly of simple oxides on GaN. A change of insulator within one group's values was 0.63 eV off, against 1.03 eV for predicting no change, but among the metal oxides alone it was hardly better than predicting no change. Barriers for electrons failed the same check (1.6 eV off, no better than no change), and oxynitrides, the interface's own dipole and the other properties are unchecked.", "properties": {"barrier for holes": {"bar": "missed, with an error in a change of 0.63 eV, where 0.5 was allowed and predicting no change gives 1.03", "least_change_taken_as_resolved": "0.65 eV"}}, "failed": {"barrier for electrons": "an error in a change of 1.63 eV, against a bar of 0.50 and 1.60 for predicting no change"}}, "known_limit": "Against 12 measured cases on GaN and SiC, ten of this method's conduction edges were within about 0.8 eV, as often high as low. MgO's was about 3 eV too low, and that of an oxide of Al and Ti 1.5 eV too high. So a change in the barrier for electrons between insulators was no better than predicting none.", "caveats": ["By our own rule, a cell is partly crystallised if its cations' strongest Bragg peak is over half a perfect crystal's. Glassy ones have 0.15 to 0.4 of it, and some lie between.", "The hybrid's gaps of these glasses can miss those of real films by about 2 eV either way. Silica's is 9.9 eV against a measured 8.9 (Afanas'ev and Stesmans, 2000), and MgO's barriers on GaN are 2.3 eV for holes and 0.1 for electrons, against a measured 1.2 and 2.8 (Supardan and colleagues, 2019)."], "quench_ps": 13.8, "partly_crystallised": false, "density_g_cm3": 2.998, "optical_permittivity_zz": 3.069, "gap_ev": {"r2scan": 3.633, "hse06": 4.707, "dielectric_dependent_pbe0": 6.183, "dielectric_dependent_pbe0_with_vibrations": 5.617}, "cations": {"Nb": {"anions_around": 5.278, "median_bond_angstrom": 1.984}, "P": {"anions_around": 4.0, "median_bond_angstrom": 1.528}}, "largest_force_left_ev_angstrom": 0.05, "structure_from_learned_potential": {"lattice_angstrom": [[12.269, 0.0, 0.0], [0.0, 12.269, 0.0], [0.0, 0.0, 12.269]], "sites_fractional": [["O", 0.067, 0.9939, 0.8693], ["O", 0.0855, 0.1641, 0.5781], ["O", 0.8879, 0.3128, 0.9448], ["O", 0.1894, 0.4198, 0.9343], ["O", 0.9063, 0.1807, 0.4855], ["O", 0.7242, 0.9722, 0.6169], ["Nb", 0.4449, 0.5328, 0.3037], ["Nb", 0.908, 0.3224, 0.4006], ["P", 0.1494, 0.4712, 0.8243], ["Nb", 0.0415, 0.3599, 0.9837], ["Nb", 0.0183, 0.8363, 0.8784], ["Nb", 0.1903, 0.6976, 0.6646], ["P", 0.6521, 0.0382, 0.2914], ["O", 0.7612, 0.3266, 0.3775], ["O", 0.7132, 0.6744, 0.7294], ["O", 0.1954, 0.5807, 0.79], ["Nb", 0.4954, 0.1386, 0.4984], ["O", 0.6708, 0.1471, 0.2366], ["O", 0.7447, 0.5814, 0.5478], ["P", 0.9707, 0.1061, 0.5654], ["O", 0.3074, 0.5065, 0.3956], ["O", 0.0491, 0.1972, 0.8924], ["O", 0.3166, 0.753, 0.6622], ["Nb", 0.0571, 0.1528, 0.1956], ["O", 0.3905, 0.4446, 0.1746], ["O", 0.5555, 0.387, 0.806], ["O", 0.7609, 0.5931, 0.3377], ["O", 0.8254, 0.9091, 0.1591], ["O", 0.4251, 0.0832, 0.1059], ["O", 0.4145, 0.0046, 0.8995], ["O", 0.5491, 0.2482, 0.3832], ["Nb", 0.879, 0.194, 0.8129], ["O", 0.0965, 0.2737, 0.0951], ["P", 0.5808, 0.4513, 0.9085], ["O", 0.9185, 0.8666, 0.3421], ["O", 0.6837, 0.9731, 0.986], ["O", 0.7444, 0.5508, 0.1291], ["O", 0.6955, 0.7367, 0.2065], ["Nb", 0.9727, 0.8275, 0.4975], ["O", 0.4533, 0.6575, 0.2461], ["O", 0.9455, 0.6686, 0.4294], ["O", 0.7256, 0.7479, 0.9968], ["O", 0.5807, 0.0405, 0.3909], ["P", 0.508, 0.5011, 0.5546], ["O", 0.9984, 0.3809, 0.517], ["O", 0.4986, 0.9936, 0.5742], ["O", 0.4802, 0.4431, 0.9922], ["Nb", 0.6663, 0.8633, 0.0888], ["O", 0.1763, 0.1218, 0.2567], ["O", 0.5575, 0.5825, 0.6417], ["Nb", 0.5525, 0.9465, 0.8955], ["O", 0.9164, 0.1023, 0.6769], ["O", 0.6092, 0.5694, 0.8936], ["P", 0.8925, 0.5965, 0.3481], ["O", 0.6288, 0.7573, 0.5662], ["O", 0.582, 0.451, 0.2829], ["O", 0.1964, 0.5711, 0.5578], ["O", 0.5355, 0.3042, 0.1385], ["O", 0.219, 0.1065, 0.9529], ["O", 0.5191, 0.2033, 0.644], ["Nb", 0.0892, 0.3173, 0.6197], ["O", 0.9641, 0.4489, 0.0769], ["O", 0.3523, 0.2912, 0.0468], ["O", 0.1067, 0.7785, 0.5519], ["O", 0.8949, 0.6522, 0.2272], ["O", 0.8258, 0.5416, 0.927], ["P", 0.2747, 0.4846, 0.5139], ["P", 0.7635, 0.6369, 0.2135], ["P", 0.8687, 0.9506, 0.266], ["O", 0.3803, 0.4965, 0.5892], ["O", 0.6117, 0.9514, 0.2125], ["O", 0.6032, 0.0659, 0.7996], ["Nb", 0.8086, 0.4161, 0.0461], ["O", 0.9808, 0.3002, 0.7158], ["O", 0.532, 0.8453, 0.0226], ["Nb", 0.5816, 0.2179, 0.7798], ["O", 0.8812, 0.8058, 0.5978], ["Nb", 0.763, 0.6632, 0.8784], ["O", 0.9485, 0.0455, 0.2521], ["O", 0.5728, 0.8509, 0.7808], ["O", 0.0265, 0.4683, 0.8474], ["Nb", 0.6051, 0.9024, 0.6316], ["O", 0.9826, 0.2658, 0.287], ["O", 0.7657, 0.3363, 0.1614], ["Nb", 0.3752, 0.1359, 0.988], ["O", 0.2245, 0.3726, 0.526], ["O", 0.1793, 0.3887, 0.7324], ["O", 0.6731, 0.3896, 0.9687], ["O", 0.1114, 0.7816, 0.7733], ["O", 0.5063, 0.5684, 0.4489], ["O", 0.3606, 0.147, 0.4725], ["P", 0.0959, 0.0903, 0.943], ["O", 0.8581, 0.0803, 0.8899], ["O", 0.8843, 0.7605, 0.8507], ["O", 0.9894, 0.9934, 0.518], ["P", 0.4392, 0.3673, 0.0904], ["P", 0.6706, 0.6467, 0.6138], ["Nb", 0.633, 0.3083, 0.2753], ["O", 0.5565, 0.3931, 0.5515], ["O", 0.4876, 0.2083, 0.9013], ["O", 0.7683, 0.9982, 0.3351], ["O", 0.0477, 0.0676, 0.0558], ["O", 0.9315, 0.4802, 0.3451], ["O", 0.7366, 0.244, 0.7777], ["O", 0.063, 0.7884, 0.0003]]}, "structure_after_r2scan": {"lattice_angstrom": [[12.207, -0.191, 0.079], [-0.191, 11.879, 0.317], [0.079, 0.317, 12.404]], "sites_fractional": [["O", 0.0652, 0.9883, 0.8752], ["O", 0.0866, 0.166, 0.5815], ["O", 0.887, 0.3158, 0.9351], ["O", 0.1978, 0.4138, 0.9264], ["O", 0.9049, 0.1788, 0.4926], ["O", 0.719, 0.0197, 0.6042], ["Nb", 0.4538, 0.5319, 0.2892], ["Nb", 0.9214, 0.32, 0.3973], ["P", 0.163, 0.4727, 0.817], ["Nb", 0.0443, 0.3584, 0.9755], ["Nb", 0.009, 0.829, 0.8668], ["Nb", 0.2006, 0.7094, 0.6604], ["P", 0.6304, 0.026, 0.3016], ["O", 0.7779, 0.3221, 0.3576], ["O", 0.7141, 0.66, 0.7241], ["O", 0.2185, 0.5851, 0.7849], ["Nb", 0.4925, 0.1454, 0.5033], ["O", 0.6561, 0.1369, 0.2386], ["O", 0.7346, 0.6421, 0.5227], ["P", 0.9707, 0.1031, 0.5722], ["O", 0.3178, 0.514, 0.3858], ["O", 0.0477, 0.1951, 0.897], ["O", 0.3168, 0.7894, 0.6679], ["Nb", 0.0528, 0.1441, 0.1961], ["O", 0.3889, 0.4319, 0.1758], ["O", 0.5495, 0.392, 0.8061], ["O", 0.7782, 0.5681, 0.3364], ["O", 0.8071, 0.9082, 0.1744], ["O", 0.4247, 0.0565, 0.1058], ["O", 0.4065, 0.9892, 0.9013], ["O", 0.5603, 0.2546, 0.388], ["Nb", 0.8762, 0.1923, 0.8124], ["O", 0.0931, 0.2703, 0.0924], ["P", 0.5728, 0.4523, 0.9093], ["O", 0.9066, 0.8683, 0.3526], ["O", 0.6649, 0.9791, 0.0064], ["O", 0.7625, 0.5494, 0.1276], ["O", 0.6915, 0.7185, 0.219], ["Nb", 0.9743, 0.8222, 0.4999], ["O", 0.4595, 0.6593, 0.222], ["O", 0.9544, 0.6623, 0.4293], ["O", 0.7191, 0.7527, 0.0076], ["O", 0.5543, 0.0339, 0.3966], ["P", 0.5305, 0.5057, 0.539], ["O", 0.9977, 0.3872, 0.5175], ["O", 0.4891, 0.0044, 0.5957], ["O", 0.4716, 0.4335, 0.991], ["Nb", 0.6548, 0.8519, 0.1062], ["O", 0.1689, 0.0915, 0.2478], ["O", 0.5514, 0.6015, 0.621], ["Nb", 0.5476, 0.9344, 0.9134], ["O", 0.9183, 0.0944, 0.6846], ["O", 0.5936, 0.5777, 0.8964], ["P", 0.909, 0.5938, 0.343], ["O", 0.6226, 0.7978, 0.5991], ["O", 0.5913, 0.4525, 0.2627], ["O", 0.2351, 0.5852, 0.5568], ["O", 0.5343, 0.2927, 0.1397], ["O", 0.2126, 0.0973, 0.9658], ["O", 0.5144, 0.2166, 0.6472], ["Nb", 0.0913, 0.3226, 0.6176], ["O", 0.9678, 0.4524, 0.0609], ["O", 0.3491, 0.2724, 0.055], ["O", 0.1141, 0.7806, 0.5431], ["O", 0.9015, 0.6647, 0.2282], ["O", 0.8135, 0.5583, 0.9213], ["P", 0.2919, 0.4885, 0.5058], ["P", 0.7722, 0.6274, 0.2174], ["P", 0.8486, 0.9519, 0.2788], ["O", 0.4035, 0.4693, 0.5678], ["O", 0.5924, 0.9326, 0.2299], ["O", 0.5925, 0.0549, 0.7897], ["Nb", 0.811, 0.4206, 0.0319], ["O", 0.9844, 0.3002, 0.7182], ["O", 0.5213, 0.8278, 0.0372], ["Nb", 0.5772, 0.2227, 0.779], ["O", 0.8915, 0.7957, 0.609], ["Nb", 0.7411, 0.6816, 0.8753], ["O", 0.9221, 0.0573, 0.2572], ["O", 0.6033, 0.8397, 0.8136], ["O", 0.0389, 0.4747, 0.8385], ["Nb", 0.61, 0.9442, 0.6634], ["O", 0.0092, 0.2613, 0.2988], ["O", 0.7669, 0.3291, 0.1463], ["Nb", 0.3722, 0.1174, 0.9918], ["O", 0.2238, 0.3798, 0.5203], ["O", 0.1873, 0.3915, 0.7261], ["O", 0.6676, 0.3915, 0.9649], ["O", 0.0988, 0.7715, 0.7621], ["O", 0.523, 0.5679, 0.4277], ["O", 0.3587, 0.1617, 0.4761], ["P", 0.0891, 0.0829, 0.951], ["O", 0.8529, 0.0723, 0.8922], ["O", 0.8603, 0.786, 0.8418], ["O", 0.9916, 0.9911, 0.5241], ["P", 0.4357, 0.3536, 0.0945], ["P", 0.6652, 0.6773, 0.6104], ["Nb", 0.6414, 0.3053, 0.2676], ["O", 0.6014, 0.4098, 0.5515], ["O", 0.4898, 0.1961, 0.9044], ["O", 0.7462, 0.9878, 0.3491], ["O", 0.0324, 0.0574, 0.0604], ["O", 0.9599, 0.4812, 0.3313], ["O", 0.7334, 0.2416, 0.7778], ["O", 0.0408, 0.7614, 0.9856]]}, "run_times": ["r²SCAN and HSE06 on the channel's crystal in our DFT code (4 atoms): 11 s on 16 vCPUs (Intel Xeon).", "melt and quench of the insulator on the channel with PET-MAD, 10 runs (282 atoms): 1,297 to 1,551 s each on 16 vCPUs (AMD EPYC).", "r²SCAN relaxation of the stack in our DFT code, 10 runs (372 atoms): 467 to 1,531 s each on 16 vCPUs (Intel Xeon).", "melt, quench and vibrations of the glass with PET-MAD, on its energy's gradient, 6 runs (105 atoms): 3,586 to 3,912 s each on 4 vCPUs (AMD EPYC).", "r²SCAN relaxation of the glass in our DFT code, 6 runs (105 atoms): 313 to 820 s each on 16 vCPUs (AMD EPYC, Intel Xeon).", "levels of the glass in our DFT code, once with HSE06 and twice with dielectric-dependent PBE0, 6 runs (105 atoms): 269 to 720 s each on 16 vCPUs (AMD EPYC, Intel Xeon)."]}